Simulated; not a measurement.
{"formula": "ZnTiV(PO4)3", "space_group": "Cc", "property": "band gap", "method": {"name": "HSE06, without phonons or spin–orbit coupling", "program": "dft", "known_error": "In our tests on seven magnetic oxides of Ti or V, HSE06's gap was 0.9 to 2.2 eV wider than the measured one."}, "notes": ["Excitations within a partly filled d shell can absorb light far below this gap.", "Coordinates of k are in the reciprocal axes of the conventional cell.", "The remaining notes are on the crystal's structure and ground state.", "The crystal's structure is within 0.1 Å of space group R3c.", "r²SCAN+U can choose the wrong magnetic order, or give one to a crystal that really has none.", "With a U, an order of the d orbitals can distort a crystal far more than it really does."], "caution": "The crystal's structure or ground state is in some doubt; see the notes after the results.", "values": {"band_gap_eV": 2.58, "gap_type": "direct", "valence_top_at": "zone-boundary point k = (1, 0, 0)", "conduction_bottom_at": "zone-boundary point k = (1, 0, 0)", "least_direct_gap_eV": 2.58, "sizes_of_the_largest_moments_within_atomic_spheres_μB": {"V": 1.5}}, "structure": {"cell": {"a": 14.546, "b": 8.54, "c": 8.483, "beta": 124.5}, "sites": [["Zn", "4a", 0, 0.2484, 0], ["Ti", "4a", 0.1471, 0.2502, 0.857], ["V", "4a", 0.3618, 0.2479, 0.6433], ["P", "4a", 0.1075, 0.3984, 0.4582], ["P", "4a", 0.2533, 0.0444, 0.2479], ["P", "4a", 0.4013, 0.3964, 0.0458], ["O", "4a", 0.0188, 0.326, 0.2625], ["O", "4a", 0.0878, 0.4221, 0.9454], ["O", "4a", 0.0973, 0.3431, 0.6213], ["O", "4a", 0.1591, 0.1488, 0.088], ["O", "4a", 0.1949, 0.0608, 0.8143], ["O", "4a", 0.2193, 0.355, 0.5003], ["O", "4a", 0.2865, 0.3482, 0.002], ["O", "4a", 0.3074, 0.0542, 0.6746], ["O", "4a", 0.3446, 0.1489, 0.4075], ["O", "4a", 0.414, 0.339, 0.8928], ["O", "4a", 0.4191, 0.4248, 0.5619], ["O", "4a", 0.4876, 0.3225, 0.2447]], "relaxed_in": "r²SCAN+U (U = 1.4 eV on Ti and 1 eV on V)", "starting_structure": "a calculated one from the Materials Project"}, "ground_state": {"method": "r²SCAN+U", "program": "dft", "energy_above_hull_meV_per_atom": 16, "band_gap_eV": 1.32, "magnetic_order": "ferromagnetic", "kind_of_order_is_decided_in_this_method": false}, "notes_on_the_results": {"notes": ["Both edges belong to the majority spin.", "The conduction bands are as low at Γ, to within 0.01 eV.", "The remaining notes are on the crystal's structure and ground state.", "The crystal's relaxation began in space group R3c with 36 atoms in the primitive cell, and didn't keep that symmetry.", "The magnetic order is undecided, since the lowest states are too close to rank with confidence.", "The gap depends on the order: in r²SCAN+U and on the same k-points, another state, with opposed spins and no net moment, has a gap that is 0.09 eV wider."]}, "run_times": {"this_property": ["HSE06 single point with band energies (36 atoms, 16 k-points, bands at 3 k-points, spin-polarised): 2.2 min on 16 vCPUs (AMD EPYC)."]}}